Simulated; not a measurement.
{"formula": "Zr6IrPt", "space_group": "I4/mmm", "property": "optical response and colour of a metal", "method": {"name": "r²SCAN", "program": "dft", "known_error": "In our tests on 21 metals, its reflectance near 633 nm missed the measured one by 4 percentage points in the median, but by 19 to 28 in copper, TiN and AuAl₂, and in an earlier test by 38 in VN."}, "notes": ["The spectrum is that of independent particles, without local fields or spin–orbit coupling. The free electrons' damping isn't calculated, but taken as 0.1 eV. The transitions between bands are smeared by 0.1 eV, and their lifetimes, which would smooth peaks and dips, are left out.", "A reflectance is a flat surface's at normal incidence, and the colour is that of its mirror reflection in daylight. They and ε are means over polarisations. The film is free-standing and has that mean ε, and the sunlight is AM1.5G. The sphere is far smaller than the wavelength, and a value for a range is a mean over photon energy.", "The lowest plasmon is taken as the first energy at which ε₁ rises through zero with an ε₂ under 2, or under 5 if that zero is sharp. The strongest peak of energy loss can lie far higher. Over 8 eV ε₁ often grazes zero, so the plasmon can be many eV wide, and another zero could have counted. Its energy hasn't been tested against measurement."], "values": {"unscreened_plasma_energy_of_free_electrons_eV": 4.09, "least_unscreened_plasma_energy_over_polarisations_eV": 3.72, "polarisation_of_plasmon_and_onset": "across c", "lowest_plasmon_eV": 16.68, "interband_onset_eV": null, "reflectance_percent": {"450 nm": 55, "550 nm": 62, "633 nm": 67, "650 nm": 67}, "permittivity_at_633_nm": {"ε1": -12, "ε2": 26}, "interband_ε2": {"0.5 eV": 86, "0.75 eV": 69, "1 eV": 43, "1.25 eV": 39, "1.5 eV": 37, "2 eV": 24, "3 eV": 12, "5 eV": 10}, "plasmonic_quality_−ε1/ε2_at_633_nm": 0.46, "colour_CIELAB": {"L*": 83, "a*": 1, "b*": 7, "C*": 7}, "sunlight_absorbed_by_an_opaque_piece_percent": 35, "daylight_through_a_10_nm_film_percent": 22, "width_of_hyperbolic_range_eV": 0.0, "absorption_of_a_small_sphere_in_water_um2_per_um3": {"400 to 700 nm": 16, "700 to 1350 nm": 3.8}, "mean_interband_ε2_from_800_to_2500_nm": 53}, "structure": {"cell": {"a": 4.739, "c": 14.601}, "sites": [["Zr", "4e", 0, 0, 0.2493], ["Zr", "8g", 0, 0.5, 0.1101], ["Ir", "2a", 0, 0, 0], ["Pt", "2b", 0, 0, 0.5]], "relaxed_in": "r²SCAN", "starting_structure": "a calculated one from the Alexandria database"}, "ground_state": {"method": "r²SCAN", "program": "dft", "energy_above_hull_meV_per_atom": 84, "magnetic_order": "none"}, "notes_on_the_results": {"notes": ["The free electrons' plasma energy is 4.09 eV (4.3 across c and 3.7 along c). The plasmon is given for light polarised across c, where the crystal conducts best. That polarisation's ε₁ first rises through zero at 3.30 eV, but with an ε₂ of 11 that is too damped to count as a plasmon. The lowest zero that is sharp, or has little loss, is the plasmon at 16.68 eV.", "For light polarised across c, the ε₂ of the transitions between bands is already over 1 at 0.3 eV, the lowest energy that is looked at, so no onset is given. A clear window, in which it stays under 1 just above the plasmon, is looked for only where the plasmon lies under 5 eV.", "At 633 nm, by axis, ε is −15 + 29i across c and −5.5 + 20i along c. Depending on the polarisation, it reflects 70% across c and 59% along c, a contrast of 11 points.", "The absorption of a small sphere of it in water has no strong, clear peak between 0.5 and 5 eV, but rises to 52 μm² per μm³ by 5 eV. The sphere's plasmon needs ε₁ near −3.5 and a small ε₂.", "From 2.33 eV to 2.87 eV, ε₁ is negative for one polarisation and positive for another, and that is the widest of several such stretches. But to count as hyperbolic it has to be larger in size than ε₂ in both, and no such range is 0.05 eV wide. Within that stretch it comes nearest at 2.60 eV, where ε is −7.7 + 13i across c and 3.6 + 16i along c."]}, "run_times": {"this_property": ["r²SCAN single point with independent-particle optics (8 atoms, 400 k-points, 200-point k-mesh for the optics, 143 bands, k·p interpolation between the k-points): 60 s on 4 vCPUs (AMD EPYC)."]}}